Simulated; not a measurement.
{"formula": "GaN", "space_group": "P6_3mc", "property": "an insulator's quasiparticle gap, as photoemission measures it", "method": {"name": "G₀W₀, starting from the crystal as relaxed in r²SCAN", "program": "dft", "settings": {"start": "r²SCAN"}, "as_run": ["G₀W₀ from r²SCAN, by the DFT code, on the structure that r²SCAN relaxed in the DFT code, with the screening's full dependence on frequency and without spin–orbit coupling or phonons."], "by_quantity": ["band gap, least direct gap: G₀W₀ from r²SCAN"], "in_general": "One step of many-body perturbation theory corrects a starting functional's band edges for screened exchange and correlation. Excitons, phonons and spin–orbit coupling, which usually lower absorption edges, are left out. Started from r²SCAN it averaged 0.1 eV above 24 simple solids' measured gaps, and started from HSE06 0.3, scattering by 0.2. From r²SCAN, shallow filled d levels left gaps too narrow, by 1.4 eV in CuCl and 0.5 in ZnO, probably partly because our basis is incomplete. The DFT code calculates the quasiparticle levels. Our own scripts extrapolate them in plane waves and k-points, interpolate the corrections onto the crystal's denser bands, and for heavy atoms may estimate spin–orbit coupling from its effect in r²SCAN."}, "notes": ["G₀W₀ from r²SCAN, by the DFT code, on the structure that r²SCAN relaxed in the DFT code, with the screening's full dependence on frequency and without spin–orbit coupling or phonons."], "structure": {"cell": {"a": 3.183, "c": 5.183}, "sites": [["Ga", "2b", "1/3", "2/3", 0], ["N", "2b", "1/3", "2/3", 0.3769]], "relaxed_in": "r²SCAN", "starting_structure": "a calculated one from the Materials Project"}, "values": {"band_gap_by_G₀W₀_from_r²SCAN_in_eV": 3.5, "least_direct_gap_by_G₀W₀_from_r²SCAN_in_eV": 3.5, "excess_of_the_least_direct_gap_over_the_band_gap_by_G₀W₀_from_r²SCAN_in_eV": 0}, "notes_on_the_results": {"notes": ["Band gap by G₀W₀: 3.50 eV, direct, at Γ.", "In r²SCAN, G₀W₀'s two edge states lie 2.35 eV apart. With bare exact exchange in place of r²SCAN's exchange and correlation they would lie 10.0 eV apart, so screening takes back 6.5 eV. The quasiparticles' weights Z are 0.79 at the top and 0.82 at the bottom.", "Convergence: 144 k-points, with the screening and the empty bands cut off at 100 eV, give an unconverged 3.29 eV. Extrapolating the mesh, from 75 and 144 points, changes that by +0.02 eV. Extrapolating the basis, by runs with harder PAW files and cutoffs of up to 400 eV on a coarser mesh, and by a remainder that is fitted to higher cutoffs in small cells, changes it by +0.19 eV. The numerical error is about ±0.06 eV, mostly from the basis.", "Spin–orbit coupling changes r²SCAN's gap by under 0.02 eV."], "on_the_method": {"caveats": ["The numerical error is about ±0.06 eV, mostly from the basis."], "uncertainty_of_the_calculation": {"band gap": "0.06 eV"}}}, "run_times": {"this_calculation": ["G₀W₀@r²SCAN quasiparticle energies with their ground state, 6 runs (4 atoms): from 13 s (18 k-points, 121 bands, 100 eV screening cutoff) to 13 min (18 k-points, 852 bands, 400 eV screening cutoff) on 4 vCPUs (Intel Xeon), summing to 20 min.", "r²SCAN single point with band energies (4 atoms, 245 k-points, bands at 25 k-points): 7 s on 4 vCPUs (Intel Xeon).", "r²SCAN+SOC single point with band energies (4 atoms, 245 k-points, with a search for the band edges over many further k-points): 25 s on 4 vCPUs (Intel Xeon).", "Together these used 84 vCPU-minutes."]}}